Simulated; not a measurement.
{"formula": "Ba2PdScO6", "space_group": "Fm-3m", "property": "optical response and colour of a metal", "method": {"name": "r²SCAN", "program": "dft", "known_error": "In our tests on 21 metals, its reflectance near 633 nm missed the measured one by 4 percentage points in the median, but by 19 to 28 in copper, TiN and AuAl₂, and in an earlier test by 38 in VN."}, "notes": ["The spectrum is that of independent particles, without local fields or spin–orbit coupling. The free electrons' damping isn't calculated, but taken as 0.1 eV. The transitions between bands are smeared by 0.1 eV, and their lifetimes, which would smooth peaks and dips, are left out.", "A reflectance is a flat surface's at normal incidence, and the colour is that of its mirror reflection in daylight. They and ε are means over polarisations. The film is free-standing and has that mean ε, and the sunlight is AM1.5G. The sphere is far smaller than the wavelength, and a value for a range is a mean over photon energy. The dip is the lowest clear local minimum from 390 to 750 nm, and its place is only rough.", "These are the figures of the magnetic order that is given, and can change much with that order. The plasma energy and colour can be far off if the moments are false.", "The lowest plasmon is taken as the first energy at which ε₁ rises through zero with an ε₂ under 2, or under 5 if that zero is sharp.", "The remaining notes are on the crystal's structure and ground state.", "Without a U, r²SCAN can turn an insulating oxide or halide with moments into a metal.", "r²SCAN can give a metal moments that are too large, or that the real one lacks, and can choose the wrong order."], "caution": "The crystal's structure or ground state is in some doubt; see the notes after the results.", "structure": {"cell": {"a": 8.144}, "sites": [["Ba", "8c", 0.25, 0.25, 0.25], ["Pd", "4a", 0, 0, 0], ["Sc", "4b", 0.5, 0.5, 0.5], ["O", "24e", 0.2438, 0, 0]], "relaxed_in": "r²SCAN", "starting_structure": "a calculated one from the Alexandria database"}, "values": {"unscreened_plasma_energy_of_free_electrons_eV": 1.49, "lowest_plasmon_eV": null, "interband_onset_eV": null, "reflectance_percent": {"450 nm": 29, "550 nm": 23, "633 nm": 20, "650 nm": 19}, "permittivity_at_633_nm": {"ε1": 6.6, "ε2": 1.2}, "dip_in_reflectance": {"wavelength_nm": 390, "reflectance_percent": 18}, "interband_ε2": {"0.5 eV": 2.5, "0.75 eV": 1.9, "1 eV": 2.6, "1.25 eV": 1.9, "1.5 eV": 0.42, "2 eV": 1.3, "3 eV": 3.9, "5 eV": 7.7}, "colour_CIELAB": {"L*": 54, "a*": -1, "b*": -7, "C*": 7}, "sunlight_absorbed_by_an_opaque_piece_percent": 80, "daylight_through_a_10_nm_film_percent": 73, "absorption_of_a_small_sphere_in_water_um2_per_um3": {"400 to 700 nm": 8.0, "700 to 1350 nm": 3.6}, "mean_interband_ε2_from_800_to_2500_nm": 1.8}, "ground_state": {"method": "r²SCAN", "program": "dft", "energy_above_hull_meV_per_atom": 8, "magnetic_order": "ferromagnetic"}, "notes_on_the_results": {"notes": ["The mean ε₁ first rises through zero at 0.71 eV, but with an ε₂ of 2.5 that is too damped to count as a plasmon. With such a loss a zero counts only if its width is under a fifth of its energy, and this one's width is 0.23 eV, which depends on the assumed damping. The mean ε has no plasmon up to 24 eV.", "Up to 8 eV, the mean ε₂ of the transitions between bands has local peaks of 2.7 at 1.0 eV, 6.4 at 2.8 eV, 5.5 at 3.9 eV and 8.3 at 4.9 eV. It is already over 1 at 0.3 eV, the lowest energy that is looked at, so no onset is given. But it falls under 1 higher up. Counting only energies below 5 eV, it stays there longest from 1.34 eV, and that stretch ends at 1.91 eV.", "Between 0.5 and 5 eV, a small sphere of it in water absorbs with its most prominent peak at 0.60 eV, where its cross-section for each volume is 21 μm² per μm³ and ε is −3.0 + 3.0i. By 5 eV that cross-section has risen further, to 45. The sphere's plasmon needs ε₁ near −3.5 and a small ε₂.", "The remaining notes are on the crystal's structure and ground state.", "The Pd ions lie on a symmetry axis and, by a rough count from the net moment, may have their d level partly filled. Uniform strains that split it led to no clearly lower state, but no run started from a Jahn–Teller distortion that alternates from ion to ion. So r²SCAN could have missed a gap that needs such a distortion, or an order of the orbitals or charges."]}, "run_times": {"this_property": ["r²SCAN single point with independent-particle optics (10 atoms, 1,024 k-points, 106 bands, k·p interpolation between the k-points, spin-polarised): 65 s on 4 vCPUs (AMD EPYC)."]}}